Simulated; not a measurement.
{"formula": "KCr2Se4", "space_group": "P2/m", "property": "magnetic ground state among collinear orders", "method": {"name": "r²SCAN+rVV10", "program": "dft", "known_error": "On metals of V to Ni other than oxides and halides in our tests, it told rightly whether a magnet has a net moment or is an antiferromagnet in 82 of 96, made strong magnets' net moments 14% too large on average, and gave moments to 13 of 22 that have no magnetic order. Its competing phases and elements may have used any of our builds. Put on one zero, their energies agreed within 0.13 meV per atom in nine of ten, but about one magnetic run in fifty ended in another state."}, "notes": ["The moments are spins alone, and a site's is that within a sphere whose radius is about 0.4 of its atom's shortest bond.", "A label such as Cr1 counts that element's sites, in the structure's order.", "The polarisation is averaged over about 0.1 eV.", "Moments that are too large can reverse the polarisation's sign, as they do in iron.", "In our tests, without rVV10, r²SCAN made most magnetic metals' net moments too large, a few by over half. A weak moment can be several times too large, and even a large one may not be real.", "Without a U, r²SCAN+rVV10 can turn an insulating sulfide or selenide with moments into a metal, as r²SCAN did GaV₄S₈ in our tests, though most such metals had no gap in HSE06 either."], "caution": "Some of these results are doubtful; see the notes after them.", "structure": {"cell": {"a": 6.106, "b": 3.623, "c": 7.938, "beta": 90.81}, "sites": [["K", "1a", 0, 0, 0], ["Cr", "1c", 0, 0, 0.5], ["Cr", "1h", 0.5, 0.5, 0.5], ["Se", "2m", 0.3413, 0, 0.6828], ["Se", "2n", 0.1614, 0.5, 0.3192]], "relaxed_in": "r²SCAN+rVV10", "starting_structure": "a calculated one, made by putting other elements into a structure from the Materials Project or the Crystallography Open Database and relaxing it with the learned potential PET-OMat"}, "values": {"magnetic_order": "ferromagnetic", "kind_of_order_is_decided_in_this_method": false, "net_moment_μB_per_formula_unit": 5.31, "magnetisation_T": 0.35, "site_moments_μB": {"Cr1": 2.83, "Cr2": 2.81, "Se1": -0.17, "Se2": -0.15}, "spin_polarisation_at_fermi_level_percent": 65, "list_of_orders": [{"order": "parallel spins", "energy_meV_per_magnetic_atom": 0}, {"order": "spins opposed in none of the Cr1–Cr2 pairs at 3.55 Å, none of the Cr2–Cr2 pairs at 3.62 Å and all of the Cr1–Cr1 pairs at 7.94 Å", "energy_meV_per_magnetic_atom": 0.8}, {"order": "spins opposed in half of the Cr1–Cr2 pairs at 3.55 Å, none of the Cr2–Cr2 pairs at 3.62 Å and none of the Cr1–Cr1 pairs at 7.94 Å", "energy_meV_per_magnetic_atom": 26}, {"order": "spins opposed in all of the Cr1–Cr2 pairs at 3.55 Å, none of the Cr2–Cr2 pairs at 3.62 Å and all of the Cr1–Cr1 pairs at 7.94 Å", "energy_meV_per_magnetic_atom": 40}]}, "ground_state": {"method": "r²SCAN+rVV10", "program": "dft", "energy_above_hull_meV_per_atom": 26}, "notes_on_the_results": {"notes": ["By their coarse meshes of k-points, the list's energies can be several meV off.", "The magnetic order is undecided, since the lowest states are too close to rank with confidence. One of them has opposed spins and no net moment, and the values are for another.", "This is the lowest state found from 14 collinear starts. The list's distances and energies, per Cr, are from rougher runs with fewer k-points, on the structure relaxed from parallel spins. With the full k-points, and relaxed only where that promised a gain, the best other state lies 1.0 meV per Cr higher. The list leaves out further states, from +28 up."]}}